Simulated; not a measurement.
{"formula": "Rb2Pm2PaS6", "space_group": "C2/m", "property": "refractive index and optical absorption", "method": {"name": "r²SCAN+rVV10 by independent particles, moved to HSE06's gap, without excitons, local fields, phonons or spin–orbit coupling", "program": "our DFT code", "known_error": "We have no test on magnets or with 4f electrons held in the core, and in our tests on 54 other crystals with direct gaps over 1.2 eV, it missed the refractive index measured below the gap by 3% on average."}, "notes": ["Spin–orbit coupling, which is left out, splits a partly filled f shell, and may change the gap and this spectrum markedly.", "The onsets share the error of HSE06's gap. We have no test on such magnets, and in our tests on four magnetic dioxides of actinides HSE06 missed the measured gap by 0.3 eV on average.", "Coordinates of k are in the reciprocal axes of the conventional cell.", "The remaining notes are on the crystal's structure and ground state.", "Few compounds of Pa have been made, so a missing competing phase is likelier than usual.", "Pm is calculated as trivalent, with its 4f electrons held in the core, so their moment and levels are left out. Its PAW file is pslibrary's, regenerated with an added f projector that was set by agreement with VASP.", "A partly filled 5f shell has several states in r²SCAN, and a calculation can end in one that is up to 0.1 eV per atom above the lowest, with another gap and another ranking of the magnetic orders.", "r²SCAN puts the filled 5f levels of protactinium too high and the empty ones too low, so the real gap may be much wider than r²SCAN's.", "The ground state's values with spin–orbit coupling are our DFT code's without it, plus the changes that VASP finds in r²SCAN, since our DFT code can't add it with our PAW files that hold 4f electrons in the core.", "r²SCAN+rVV10 can choose the wrong magnetic order, or give one to a crystal that really has none."], "caution": "Some of these results are doubtful; see the notes after them.", "structure": {"cell": {"a": 7.129, "b": 12.304, "c": 8.102, "beta": 107.3}, "sites": [["Rb", "4g", 0, 0.1695, 0], ["Pm", "4h", 0, 0.3341, 0.5], ["Pa", "2c", 0, 0, 0.5], ["S", "4i", 0.257, 0, 0.3076], ["S", "8j", 0.2262, 0.163, 0.6923]], "relaxed_in": "r²SCAN+rVV10", "starting_structure": "a calculated one from the Alexandria database"}, "values": {"refractive_index_at_long_wavelengths": 2.12, "electronic_permittivity": 4.48, "refractive_index_at_589_nm": 2.4, "refractive_index_at_589_nm_by_polarisation": {"nearly perpendicular to the ab plane": 2.04, "at 4° from a": 2.49, "along b": 2.66}, "birefringence_at_long_wavelengths": 0.192, "birefringence_at_589_nm": 0.619, "abbe_number": null, "onset_of_direct_absorption_at_1_per_μm_eV": 1.94, "onset_above_band_gap_eV": 0.05, "onset_of_direct_absorption_at_10_per_μm_eV": 2.12, "direct_absorption_at_589_nm_per_μm": 9.0, "efficiency_of_an_ideal_solar_cell_0.5_μm_thick_by_direct_absorption_percent": 20.6}, "ground_state": {"method": "r²SCAN+rVV10", "program": "our DFT code", "energy_above_hull_meV_per_atom": 17, "magnetic_order_without_4f_moments": "ferromagnetic", "kind_of_order_is_decided_in_this_method": false}, "notes_on_the_results": {"notes": ["Every transition is moved up by 1.26 eV, which makes the least direct gap 1.89 eV, as in HSE06. That is also its band gap, to within 0.02 eV.", "The transition across r²SCAN+rVV10's least direct gap, at the zone-boundary point k = (0, 1, 0), is weak: its Kane energy 2|p|²/m is 0.04 eV, as a mean over polarisations. The first transition at that point whose mean Kane energy is 1 eV or more lies 2.64 eV higher.", "Some polarisation reaches 1 per μm at 1.90 eV, and at 3.23 eV all of them do, a spread of 1.33 eV. The first polarisation lies at 8° from a and the last at 8° from c, 74° apart. In between, the strongest absorption falls back to 1.8 per μm, at 2.88 eV.", "Up to 9 eV, the mean ε₂, smoothed by 0.1 eV, has peaks of 1.4 at 2.1 eV, 6.3 at 4.9 eV, 5.3 at 5.5 eV and 7.2 at 8.1 eV.", "Light of 589 nm lies above the direct gap, so the index there is the real part of a complex one, which we haven't tested and which can change fast with the wavelength. The mean index doesn't rise from 656 nm to 486, where it is 2.33 and 2.13, so it has no Abbe number.", "Sunlight (AM1.5G) offers 17.4 mA/cm² above the band gap of 1.88 eV, of which a film 500 nm thick on a mirror, with no reflection at its front, absorbs 14.2. With only the radiative loss of a perfect absorber with that gap, a film's efficiency would be 20.6%. That is as uncertain as the absorption near the edge.", "The shift exceeds the gap that it corrects, so the strength of the absorption near the edge is uncertain. Where that absorption is strong, the index is uncertain too, even at long wavelengths. In a magnet one shift for all transitions is crude, and those within an ion's own shell, which colour many such crystals, are missing. With Pa, spin–orbit coupling could lower the edge by anything from almost nothing to about 1.2 eV, and no value from this spectrum is corrected for that. If p, d or f levels of Pa form a band edge, spin–orbit coupling mixes them, which can brighten a weak or forbidden transition, though not one that parity forbids, and can shrink the spread between polarisations. The 4f electrons of Pm are held in the core, so every transition from or to them is missing, and the real crystal can absorb light below these onsets. r²SCAN+rVV10 misplaces the f levels of Pa, so the transitions from or to them are unreliable.", "The remaining notes are on the crystal's structure and ground state.", "The ground state's moments on protactinium are the spins alone, without the orbital moments that spin–orbit coupling brings. The real moments on protactinium, and their order, may be quite different, or they may vanish.", "The magnetic order is undecided, since the lowest states are too close to rank with confidence.", "The ground state's band edges weren't searched for again with spin–orbit coupling, so its gap with that may be too wide."]}, "run_times": {"this_property": ["Our DFT code, HSE06 single point with band energies, 2 runs (11 atoms, 3×3×3 k-mesh, bands at 5 k-points, spin-polarised): 4.2 to 7.3 min each on 16 vCPUs (Intel Xeon).", "Our DFT code, PBEsol+U single point, 2 runs (11 atoms, 8 k-points, spin-polarised): 12 to 39 s each on 4 vCPUs (Intel Xeon).", "Our DFT code, PBEsol+U search for the lowest filling of the orbitals (11 atoms, 8 k-points, spin-polarised, light settings): 14 s on 4 vCPUs (Intel Xeon).", "Our DFT code, r²SCAN+rVV10 single point with independent-particle optics, 2 runs (11 atoms, 108 k-points, spin-polarised): 24 s (1 k-point for the optics, 40 empty bands) and 2.7 min (82 empty bands, k·p interpolation between the k-points) on 16 vCPUs (AMD EPYC).", "Together these used 4.0 vCPU-hours."]}}